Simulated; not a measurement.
{"formula": "TaAs", "space_group": "I4_1md", "property": "electron–phonon coupling and superconductivity", "method": {"name": "An attempt at harmonic phonons and their coupling to the electrons by linear response in r²SCAN, without spin–orbit coupling, and then at the isotropic Eliashberg equations, with an assumed μ* of 0.13, the conventional value (arXiv:cond-mat/9604124), which we take at the phonons' root mean square energy", "program": "our DFT code", "known_error": "In our tests on 39 superconductors it gave 0.3 to 5.5 times the measured transition temperature, and typically 1.3 times, on 20 its λ was typically 1.5 times the value inferred from experiment, and a few metals that hardly superconduct, or don't, got transitions of up to 12 K. Those runs had passed the checks that this one failed."}, "notes": ["Our DFT code relaxed the crystal again in r²SCAN, where its volume is the same. Linear response gave its harmonic phonons and their coupling to the electrons, on a mesh that stands for a supercell 12 Å wide. The electrons' smearing of 0.4 eV, with which the phonons were calculated, can hide a weak charge-density wave.", "Spin–orbit coupling is left out, which may matter with Ta."], "caution": "Some of these results are doubtful; see the notes after them.", "structure": {"cell": {"a": 3.442, "c": 11.713}, "sites": [["Ta", "4a", 0, 0, 0], ["As", "4a", 0, 0, 0.4174]], "relaxed_in": "r²SCAN", "starting_structure": "a calculated one from the Materials Project"}, "values": {"electron_phonon_coupling_lambda": null, "superconducting_temperature_K": null}, "ground_state": {"method": "r²SCAN", "program": "our DFT code", "energy_above_hull_meV_per_atom": 0, "magnetic_order": "none"}, "notes_on_the_results": {"notes": ["No value is given. It is a semimetal or a poor metal, with a plasma energy of 1.0 eV in r²SCAN, whose few carriers depend too much on the functional and the mesh.", "The run's numbers follow all the same. They may be far off.", "Coupling: λ = 0.02, with 0.02 states per eV per atom at r²SCAN's Fermi level. The phonons that couple have a logarithmic mean of 18.3 meV and a root mean square of 22.8 meV, so λ⟨ω²⟩ = 9 meV². That product goes inversely as the mass of the atoms that move, so it compares the strength of scattering only between crystals of like masses. The highest phonon is 34.4 meV.", "Phonons under 19.0 meV give half of λ. By wavevector, the 7% of the zone that couples most strongly gives half. The three lowest of the 12 branches give 28%. By the atoms that move, Ta gives 0.01 and As gives 0.01.", "Transition: the isotropic Eliashberg equations give none down to 0.1 K with an assumed repulsion of μ* = 0.13, or even 0.10.", "The coupling makes the electrons 1 + λ = 1.02 times as heavy, and with that their heat capacity over the temperature is γ = 0.11 mJ/(mol K²) per formula unit. The bands alone give a plasma energy of E = 1.0 eV and a Fermi speed of v = 0.51 × 10⁶ m/s, in the mean over directions. With no isotropic transition, no gap, penetration depth or coherence length is given.", "With an eighth of the points on the mesh for the Fermi surface, λ comes out 94% higher. That is usually mostly the coarser mesh's own error, and no error bar. The density of states on the mesh for the Fermi surface is 20% above the converged one, so λ is probably about as much too high. The phonons' own mesh wasn't refined. The phonons were calculated directly at none of the wavevectors that would double the primitive cell, so an instability there could be missed.", "The remaining notes are on the crystal's structure and ground state.", "Only estimates put some other structures of this formula higher, so one may still be lower. They rest partly on a stored DFT result in VASP's r²SCAN, shifted by a fit to the scale of our DFT code's r²SCAN, and partly on a structure that a learned potential relaxed, and DFT didn't.", "The ground state's bands, in r²SCAN, touch or overlap only slightly, and that functional can close a real gap."]}, "run_times": {"this_property": ["Our DFT code, r²SCAN single point, 2 runs (4 atoms): 1 s (147 k-points) and 6 s (512 k-points) on 4 vCPUs.", "Our DFT code, r²SCAN relaxation (4 atoms, 243 k-points, 4 steps): 14 s on 4 vCPUs (Intel Xeon).", "Our DFT code, r²SCAN relaxation (4 atoms, 3,087 k-points, 4 steps): 48 s on 16 vCPUs (Intel Xeon).", "Our DFT code, r²SCAN DFPT electron–phonon coupling with its ground state, Boltzmann resistivity and Eliashberg equations (4 atoms, 675 k-points, 25-point q-mesh, 12,800-point fine k- and q-mesh): 95 min on 16 vCPUs (Intel Xeon).", "Together these used 26 vCPU-hours."]}}